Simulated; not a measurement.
{"formula": "Na2PtC2", "space_group": "P-3m1", "property": "spin–orbit splittings at the band edges", "method": {"name": "r²SCAN with spin–orbit coupling", "program": "dft", "known_error": "In our tests on 11 semiconductors with no atom heavier than tellurium, r²SCAN's split-off energies were typically 5% under the measured ones (in Carrier and Wei, arXiv:cond-mat/0403409), while its gaps are usually too narrow, and its spin splittings have had only one test against measurement (Sakano et al., arXiv:1205.3005)."}, "notes": ["The bands, and so the gap, were made self-consistent with spin–orbit coupling, with no atom moved.", "The crystal has an inversion, which with time reversal keeps every level twofold, so no band's spins are split.", "The remaining notes are on the crystal's structure and ground state.", "The ground state's two gaps alone don't show whether spin–orbit coupling has inverted the bands.", "In an intermetallic compound, boride, carbide or silicide of a transition metal, the gap in r²SCAN can be too wide as well as too narrow.", "With spin–orbit coupling a gap in r²SCAN is usually too narrow, unless the bands are inverted, so it needn't be nearer the real one than the gap without."], "caution": "Some of these results are doubtful; see the notes after them.", "values": {"r²SCAN_gap_without_the_coupling_eV": 0.43, "r²SCAN_gap_with_the_coupling_eV": 0.16, "valence_top_at": "A", "conduction_bottom_at": "L", "valence_spin_splitting_meV": 0, "valence_spin_splitting_coefficient_α_eV_Å": 0, "conduction_spin_splitting_meV": 0, "conduction_spin_splitting_coefficient_α_eV_Å": 0}, "structure": {"cell": {"a": 4.484, "c": 5.189}, "sites": [["Na", "2d", "1/3", "2/3", 0.272], ["Pt", "1a", 0, 0, 0], ["C", "2c", 0, 0, 0.3781]], "relaxed_in": "r²SCAN", "starting_structure": "a calculated one from the Materials Project"}, "ground_state": {"method": "r²SCAN", "program": "dft", "energy_above_hull_meV_per_atom": 0, "magnetic_order": "none"}, "notes_on_the_results": {"notes": ["In so narrow a gap the coupling may have inverted the bands, which this calculation doesn't check.", "Without the coupling, neither edge is a threefold level that lies clear of the other bands, so no split-off energy is given."]}, "run_times": {"this_property": ["r²SCAN+SOC single point with band energies (5 atoms, 180 k-points, with a search for the band edges over many further k-points): 7 s on 16 vCPUs (AMD EPYC)."]}}